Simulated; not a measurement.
{"formula": "Ta5Fe6Al", "space_group": "Immm", "property": "altermagnetism and spin splitting", "method": {"name": "r²SCAN", "program": "dft", "known_error": "Its classing of a given order agreed with a second analysis for all 137 antiferromagnets in our tests, so it is as sure as the calculated order and structure."}, "notes": ["The values leave out spin–orbit coupling.", "The remaining notes are on the crystal's structure and ground state.", "r²SCAN puts the magnetic metals Cr, Fe and Co too low in energy beside many of their compounds, so one that has been made can seem unstable, most of all where that element is among its competing phases.", "r²SCAN can give a metal moments that are too large, or that the real one lacks, and can choose the wrong order."], "structure": {"cell": {"a": 4.317, "b": 5.946, "c": 13.026}, "sites": [["Ta", "2a", 0, 0, 0], ["Ta", "4i", 0, 0, 0.3383], ["Ta", "4j", 0.5, 0, 0.1678], ["Fe", "4h", 0, 0.252, 0.5], ["Fe", "8l", 0, 0.2497, 0.1663], ["Al", "2d", 0.5, 0, 0.5]], "relaxed_in": "r²SCAN", "starting_structure": "a guess, made by putting other elements into a known structure and scaling its cell"}, "values": {"is_altermagnet": false, "largest_spin_moment_within_a_sphere_μB": 1.58, "best_other_order_less_best_altermagnet_meV_per_magnetic_atom": -61}, "ground_state": {"method": "r²SCAN", "program": "dft", "energy_above_hull_meV_per_atom": 64, "magnetic_order": "antiferromagnetic"}, "notes_on_the_results": {"notes": ["In the calculated order, spins are opposed in all of the Fe1–Fe1 pairs at 2.95 Å and in all of the Fe2–Fe2 pairs at 2.97 Å. An element's sites are numbered as they come in the structure. The real crystal's pattern can be another.", "It isn't an altermagnet, since a translation takes one spin's atoms to the other's, which makes the two spins' bands the same at every k-point. Of the orders that were searched, the best altermagnet lies 61 meV per Fe higher. That compares the best order of each sort on the structure and k-points of the search's rougher runs, and so leaves out what each gains by relaxing."]}}